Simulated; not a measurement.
{"formula": "LaFeGa3", "space_group": "Pm-3m", "property": "magnetic ground state among collinear orders", "method": {"name": "r²SCAN", "program": "dft", "known_error": "On metals of V to Ni other than oxides and halides in our tests, it told rightly whether a magnet has a net moment or is an antiferromagnet in 82 of 96, made strong magnets' net moments 14% too large on average, and gave moments to 13 of 22 that have no magnetic order. Its competing phases and elements may have used any of our builds. Put on one zero, their energies agreed within 0.13 meV per atom in nine of ten, but about one magnetic run in fifty ended in another state."}, "notes": ["The moments are spins alone, and a site's is that within a sphere whose radius is about 0.4 of its atom's shortest bond.", "r²SCAN puts the magnetic metals Cr, Fe and Co too low in energy beside many of their compounds, so one that has been made can seem unstable, most of all where that element is among its competing phases.", "Plain r²SCAN's moments in the antiferromagnetic metals that we tested were about right where the measured ones are large, but 1 to 2 μB too high where those are about 2 μB or less. Plain r²SCAN also gives moments, small or large, to many metals that have no magnetic order."], "caution": "Some of these results are doubtful; see the notes after them.", "structure": {"cell": {"a": 4.617}, "sites": [["La", "1a", 0, 0, 0], ["Fe", "1b", 0.5, 0.5, 0.5], ["Ga", "3c", 0, 0.5, 0.5]], "relaxed_in": "r²SCAN", "starting_structure": "a calculated one from the Alexandria database"}, "values": {"magnetic_order": "antiferromagnetic", "kind_of_order_is_decided_in_this_method": true, "net_moment_μB_per_formula_unit": 0.0, "site_moments_μB": {"Fe": [1.77, -1.77]}, "list_of_orders": [{"order": "the ground state's order (spins opposed in 1/3 of the Fe–Fe pairs at 4.62 Å)", "energy_meV_per_magnetic_atom": -102}, {"order": "spins opposed in all of the Fe–Fe pairs at 4.62 Å", "energy_meV_per_magnetic_atom": -24}, {"order": "spins opposed in 2/3 of the Fe–Fe pairs at 4.62 Å", "energy_meV_per_magnetic_atom": -21}, {"order": "parallel spins", "energy_meV_per_magnetic_atom": 0}]}, "ground_state": {"method": "r²SCAN", "program": "dft", "energy_above_hull_meV_per_atom": 152}, "notes_on_the_results": {"notes": ["By their coarse meshes of k-points, the list's energies can be several meV off.", "Spins are opposed in 1/3 of the Fe–Fe pairs at 4.62 Å and in 2/3 at 6.53 Å. The spins form alternating (100) layers, 4.6 Å apart.", "This is the lowest state found from nine collinear starts. The list's distances and energies, per Fe, are from rougher runs with fewer k-points, on the structure relaxed from parallel spins. With the two compared states relaxed and with the full k-points, this state lies 101 meV per Fe below parallel spins. The list leaves out the state without moments, which lies at +107.", "In its magnetic order, a distortion strains the crystal by up to 0.3%, which is averaged out in the structure that is given."]}}